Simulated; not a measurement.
{"formula": "CaPd8Zn4", "space_group": "I4/mmm", "property": "Bader charges", "method": {"name": "r²SCAN, with Bader's analysis of the density", "program": "our DFT code", "known_error": "In our tests on over 100 crystals, our DFT code's and VASP's mean charges of an element differed by 0.01 e in the median, and by about 0.3 e at most, in perchlorates, where our DFT code's match a calculation with all the electrons."}, "notes": ["Sites are numbered by element in the order of the structure's list, and are given only where an element's atoms differ by 0.05 e or more.", "A Bader charge is not an oxidation state: in a salt it's usually smaller, and in an alloy it also counts how the atoms share the space.", "Our own script averages the atoms' charges, and gives any maximum of the density on a bond between two like atoms of a non-metal or metalloid to those atoms.", "Electrons between the atoms, as in an electride, count as an atom's unless the density has a maximum there."], "values": {"mean_charges_e": {"Ca": 1.43, "Pd": -0.37, "Zn": 0.38}, "charges_of_unlike_sites_e": {"Pd1": -0.32, "Pd2": -0.42}, "mean_basin_volumes_Å3": {"Ca": 12.9, "Pd": 17.7, "Zn": 11.7}}, "structure": {"cell": {"a": 8.762, "c": 5.25}, "sites": [["Ca", "2a", 0, 0, 0], ["Pd", "8i", 0.343, 0, 0], ["Pd", "8j", 0.2771, 0.5, 0], ["Zn", "8f", 0.25, 0.25, 0.25]], "relaxed_in": "r²SCAN", "starting_structure": "a calculated one from the Alexandria database"}, "ground_state": {"method": "r²SCAN", "program": "our DFT code", "energy_above_hull_meV_per_atom": 42, "magnetic_order": "none"}, "run_times": {"this_property": ["Our DFT code, r²SCAN single point with Bader charges (13 atoms, 500 k-points): 43 s on 4 vCPUs (Intel Xeon)."]}}